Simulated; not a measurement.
{"kind": "a ferroelectric domain wall in a random alloy", "material": "Ga₀.₉₃₅Sc₀.₀₆₅N", "phase": "wurtzite (P6₃mc), whose non-polar parent has flat hexagonal layers. That phase is assumed, and needn't be the stable one, nor switch in practice", "condition": "on its own relaxed lattice", "wall": "180° wall on (10-10), the zigzag inversion boundary IDB*", "method": "Plane-wave PAW DFT at 0 K, with no applied field and no zero-point energy, in the DFT code, whose builds are named with the runs below. The main method is r²SCAN+rVV10, on whose forces the structures were relaxed. The periodic cell has 216 sites and two walls, and is 25 Å long. It holds one random arrangement (number 2), with the guests spread evenly over the planes, and its lattice is the single domain's, relaxed in the host's shape. The wall's energy is the mean of four walls, from two cells in which the domains have changed places, so that the alloy's local preference for either domain cancels. One wall was then put at four places, 2.8 Å apart, which climbing elastic bands join, with the wall held flat, so that all the rows of atoms in one plane reverse together. A wall that moves row by row meets lower barriers. The learned potential PET-MAD proposed starts and steps. It relaxed 6 shaken copies of each single domain, 11 of each place of the wall and several starting paths for each band, and DFT tried the lowest. A copy of a single domain in which a row had reversed wasn't counted, though in a rich alloy one can be lower. The values in r²SCAN, PBEsol, LDA and HSE06 are single points on the main method's structures, stretched as each one's lattice of the pure host is, which tend to agree better than separate relaxations would. In a rich alloy the pure host's stretch leaves the other methods under stress. The DFT code's energies are on a shifted 2×2×1 k-mesh, at a cutoff of 540 eV (510 in HSE06). Its search for lower electronic states was on for each of those points, which were closed shells, without spin.", "numerical_checks": "One arrangement in a small cell is only a sample. Along one series of AlScN the wall's energy strayed from a smooth trend by up to about 20%. Barriers hold only for the cell that is named, since in AlN eight lone defects' effects on one changed by 100% of their mean size, on average, in a cell of twice the area.", "series": ["The 180° wall on (10-10), the zigzag inversion boundary IDB*, in GaN alloyed with Sc, in arrangement 2, changing the share of its Ga that is replaced", "The 180° wall on (10-10), the zigzag inversion boundary IDB*, in GaN with about 6% of its Ga replaced, in arrangement 2, changing the guests"], "lab_check": "No measured barrier or binding energy was found, nor any directly measured wall energy, so those are unchecked. The main method met five of six marks on walls' structure and gap, which were set beforehand. At GaN's (10-10) wall one domain's Ga layers lie 7.5 pm along c from the other's N layers, against a measured 8 ± 1 (7% less), and the wall expands by 4.7 pm, against 0 ± 4, which is the miss (1.7% of the planes' spacing; Labat et al., doi:10.1021/acsnano.5b03857). That plane is lower than (11-20), as is seen. The gap there is unchanged within 0.4%, where luminescence suggests a fall of 0.55% (arXiv:1607.04036). That met its mark only barely, so small changes of a gap shouldn't be trusted. In GaN with 31% Sc, the steps between facing columns are 2% larger for the metals, and 15% smaller for N, than those imaged in a film that its authors modelled at that share (arXiv:2312.08645).", "wall_energy_mJ_per_m2": {"r²SCAN+rVV10": 296, "r²SCAN": 278, "PBEsol": 275, "LDA": 298, "HSE06": 268}, "mean_barrier_of_the_three_steps_in_both_directions_mJ_per_m2": {"r²SCAN+rVV10": 538, "r²SCAN": 533, "PBEsol": 511, "LDA": 546, "HSE06": 534}, "agreement": "The methods agree on the sign of the wall's energy, and span 10% of the largest value. The methods agree on the sign of the mean barrier to one step of the wall, and span 6% of the largest value.", "frame": "The wall lies in the xy plane, with the domain A above it and B below, and a step moves it upwards, so that B grows. From the non-polar parent, A's cations are shifted against its anions towards +x, and B's towards −x, and at a 90° wall both towards +z as well. A row is a line of atoms along x.", "steps": [{"band": 1, "cations_in_the_rows_that_reverse": {"Ga": 11, "Sc": 1}, "barrier_upwards_and_downwards_eV": {"r²SCAN+rVV10": [3.131, 3.412], "r²SCAN": [3.122, 3.386], "PBEsol": [2.978, 3.241], "LDA": [3.104, 3.412], "HSE06": [3.134, 3.389]}}, {"band": 2, "cations_in_the_rows_that_reverse": {"Ga": 11, "Sc": 1}, "barrier_upwards_and_downwards_eV": {"r²SCAN+rVV10": [3.438, 3.244], "r²SCAN": [3.41, 3.233], "PBEsol": [3.267, 3.079], "LDA": [3.441, 3.217], "HSE06": [3.413, 3.238]}}, {"band": 3, "cations_in_the_rows_that_reverse": {"Ga": 12}, "barrier_upwards_and_downwards_eV": {"r²SCAN+rVV10": [3.377, 3.467], "r²SCAN": [3.353, 3.434], "PBEsol": [3.24, 3.325], "LDA": [3.397, 3.501], "HSE06": [3.353, 3.434]}}], "in_r²SCAN+rVV10": {"lattice_Å": {"a": 3.198, "c": 5.188}, "shift_between_the_domains_as_a_share_of_the_pure_host's": 0.994, "wall's_area_in_the_cell_Å2": 99.6, "pure_host's_wall_energy_mJ_per_m2": 343, "bonds_and_charges": {"about": "An ion's neighbours are the counter-ions within 1.27 times the mean of its three shortest bonds.", "in_a_single_domain": {"Ga": {"ions_by_number_of_neighbours": {"4": 101}, "shortest_mean_longest_bond_Å": [1.917, 1.948, 1.984], "least_and_most_Bader_charge": [1.65, 1.67]}, "N": {"least_and_most_Bader_charge": [-1.75, -1.66]}, "Sc": {"ions_by_number_of_neighbours": {"4": 7}, "shortest_mean_longest_bond_Å": [2.038, 2.059, 2.08], "least_and_most_Bader_charge": [1.89, 1.9]}}, "within_2.9_Å_of_the_walls": {"Ga": {"ions_by_number_of_neighbours": {"4": 45}, "shortest_mean_longest_bond_Å": [1.905, 1.942, 2.035], "least_and_most_Bader_charge": [1.65, 1.68]}, "N": {"least_and_most_Bader_charge": [-1.73, -1.66]}, "Sc": {"ions_by_number_of_neighbours": {"4": 3}, "shortest_mean_longest_bond_Å": [2.04, 2.063, 2.112], "least_and_most_Bader_charge": [1.89, 1.9]}}}}, "gap_on_the_k-mesh,_which_misses_Γ,_in_a_single_domain_and_with_the_walls_eV": {"r²SCAN+rVV10": [3.33, 3.34], "HSE06": [4.16, 4.16]}, "structure_in_r²SCAN+rVV10": {"about": "The atoms within 2.9 Å of the plane where the domains were joined, in Å.", "cell": [[10.377, 0.0, 0.0], [0.0, 9.595, 0.0], [0.016, 1.603, 25.022]], "atoms": ["Ga -0.359 6.395 -1.847", "N 2.884 6.404 -1.875", "Ga -0.349 -0.036 -1.857", "N 2.865 0.000 -1.858", "Ga -0.343 3.239 -1.866", "N 2.867 3.194 -1.874", "Ga 4.829 6.420 -1.888", "N 8.073 6.401 -1.873", "Ga 4.823 -0.026 -1.805", "N 8.102 -0.109 -1.911", "Ga 4.825 3.202 -1.871", "N 8.106 3.307 -1.925", "Ga 2.251 7.988 -0.969", "N 0.276 7.982 -0.957", "Ga 2.231 1.601 -0.974", "N 0.205 1.602 -0.962", "Ga 2.271 4.806 -0.979", "N 0.298 4.811 -0.956", "Ga 7.436 7.967 -0.967", "N 5.450 7.975 -0.927", "Sc 7.535 1.603 -0.940", "N 5.423 1.603 -0.948", "Ga 7.434 4.826 -0.988", "N 5.454 4.815 -1.066", "Ga 0.328 7.996 0.992", "N 2.306 8.001 0.979", "Ga 0.314 1.597 0.998", "N 2.288 1.593 0.973", "Ga 0.352 4.802 0.991", "N 2.378 4.804 0.980", "Ga 5.527 8.008 1.015", "N 7.513 7.996 0.994", "Ga 5.525 1.579 1.011", "N 7.504 1.599 1.113", "Sc 5.436 4.815 0.974", "N 7.545 4.799 0.971", "Ga 2.942 9.594 1.852", "N -0.302 9.589 1.885", "Ga 2.926 3.169 1.881", "N -0.285 3.208 1.886", "Ga 2.929 6.431 1.898", "N -0.282 6.395 1.887", "Ga 8.133 9.578 1.920", "N 4.886 9.588 1.873", "Ga 8.141 3.218 1.914", "N 4.856 3.107 1.928", "Ga 8.142 6.395 1.877", "N 4.858 6.505 1.975"]}, "run_times": ["r²SCAN+rVV10 relaxation of the unit cell, with starts or steps proposed by the learned potential PET-MAD, and its Berry phases (4 atoms): 25 s on 8 vCPUs (AMD EPYC).", "r²SCAN+rVV10 relaxations and elastic bands of a clean wall in the DFT code, with starts or steps proposed by the learned potential PET-MAD (36 atoms): 317 s on 8 vCPUs (AMD EPYC).", "r²SCAN+rVV10 single points, with a search for lower electronic states (36 atoms): 57 s on 8 vCPUs (AMD EPYC).", "r²SCAN+rVV10 relaxations of the alloy's two single domains, in the DFT code, with starts or steps proposed by the learned potential PET-MAD (216 atoms): 599 s on 16 vCPUs (AMD EPYC).", "r²SCAN+rVV10 relaxations of the alloy with the wall at one place, in the DFT code, with starts or steps proposed by the learned potential PET-MAD, 5 runs (216 atoms): 247 to 329 s each on 16 vCPUs (AMD EPYC).", "r²SCAN+rVV10 elastic bands of one step of the wall, in the DFT code, with starts or steps proposed by the learned potential PET-MAD, 3 runs (216 atoms): 1,884 to 2,107 s each on 16 vCPUs (AMD EPYC).", "r²SCAN+rVV10 single points, with a search for lower electronic states (216 atoms): 2,869 s on 16 vCPUs (AMD EPYC).", "r²SCAN relaxation of the unit cell, with starts or steps proposed by the learned potential PET-MAD, and its Berry phases (4 atoms): 25 s on 8 vCPUs (AMD EPYC).", "r²SCAN single points, with a search for lower electronic states (216 atoms): 2,568 s on 16 vCPUs (AMD EPYC).", "PBEsol relaxation of the unit cell, with starts or steps proposed by the learned potential PET-MAD, and its Berry phases (4 atoms): 22 s on 8 vCPUs (AMD EPYC).", "PBEsol single points, with a search for lower electronic states (216 atoms): 770 s on 16 vCPUs (AMD EPYC).", "LDA relaxation of the unit cell, with starts or steps proposed by the learned potential PET-MAD, and its Berry phases (4 atoms): 28 s on 8 vCPUs (AMD EPYC).", "LDA single points, with a search for lower electronic states (216 atoms): 369 s on 16 vCPUs (AMD EPYC).", "HSE06 relaxation of the unit cell, with starts or steps proposed by the learned potential PET-MAD (4 atoms): 28 s on 8 vCPUs (AMD EPYC).", "HSE06 single points, with a search for lower electronic states (216 atoms): 223 s on one H200."]}